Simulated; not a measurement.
{"formula": "Ag2IrF7", "space_group": "C2/c", "property": "orbital make-up of the electronic states", "method": {"name": "r²SCAN, with Löwdin's projections of the states", "program": "our DFT code", "known_error": "In our tests on 61 crystals, our DFT code and VASP agreed within 0.05 eV on a centre and 1 point on a share nine times in ten, but another choice of orbitals often changes a share by 10 to 60% of itself, and typically moves a centre by 0.1 eV, or by 0.3 for an early metal's d and 0.7 for a metal's p."}, "notes": ["Our DFT code projects the states on free atoms' orbitals, made orthogonal by Löwdin's method, and our own script averages over energy, so counts and shares are approximate.", "A shell's centre is the mean energy of the middle 80% of its filled states, over all its element's atoms, and its marks are the means around their 10% and 90% points. Its count includes its share of the bonds, so a formally empty shell has one too.", "What a shell has below the lowest energy that is counted, as in the 2s bands of N, O and F, is left out, so its count can be short.", "Energies are from the valence-band top, and states are counted down to −12 eV. A shell may have gaps between its marks, so its centre is a mean and needn't be a level. Weight in a distant band can pull a mark far out, and the centre too.", "The shares of the highest filled and the lowest empty state are means over any states that are degenerate with them. Those within 0.3 eV can differ, since a flatter band nearby can outweigh that state.", "The rest of the states lies in shells that aren't named, such as most elements' outer s, or in no orbital, as between the atoms. Most metals' empty p shells aren't projected on, so their neighbours' counts and shares take in part of that weight.", "These states are calculated without spin–orbit coupling, which would split Ir 5d.", "The remaining notes are on the crystal's structure and ground state.", "r²SCAN puts Cu's and Ag's filled d levels too high, so such a compound's gap is typically 1 to 2 eV too narrow, and can close."], "values": {"filled_shells": {"Ag 4d": {"electrons_per_atom": 9.9, "centre_eV": -1.0, "lower_mark_eV": -2.5, "upper_mark_eV": -0.6}, "Ir 5d": {"electrons_per_atom": 6.2, "centre_eV": -4.03, "lower_mark_eV": -7.3, "upper_mark_eV": -0.2}, "F 2p": {"electrons_per_atom": 5.5, "centre_eV": -4.4, "lower_mark_eV": -6.9, "upper_mark_eV": -2.1}}, "shares_within_0.3_eV_of_the_valence_band_top_percent": {"Ir 5d": 39, "F 2p": 32, "Ag 4d": 28, "the rest": 2}, "shares_within_0.3_eV_of_the_conduction_band_bottom_percent": {"Ir 5d": 54, "F 2p": 37, "Ag 4d": 5, "the rest": 4}, "shares_of_the_highest_filled_state_percent": {"Ir 5d": 36, "F 2p": 33, "Ag 4d": 30, "the rest": 1}, "shares_of_the_lowest_empty_state_percent": {"Ir 5d": 54, "F 2p": 34, "Ag 4d": 6, "the rest": 7}}, "structure": {"cell": {"a": 13.072, "b": 6.235, "c": 9.018, "beta": 131.13}, "sites": [["Ag", "8f", 0.1931, 0.0799, 0.2747], ["Ir", "4e", 0, 0.6238, 0.25], ["F", "4e", 0, 0.9335, 0.25], ["F", "8f", 0.0944, 0.3537, 0.0314], ["F", "8f", 0.1178, 0.3688, 0.361], ["F", "8f", 0.1594, 0.3005, 0.7852]], "relaxed_in": "r²SCAN", "starting_structure": "a calculated one from the Alexandria database"}, "ground_state": {"method": "r²SCAN", "program": "our DFT code", "energy_above_hull_meV_per_atom": 70, "magnetic_order": "none"}, "run_times": {"this_property": ["Our DFT code, r²SCAN single point with density of states (20 atoms, 5×5×5 k-mesh, 11×11×11 k-mesh for the density of states): 81 s on 16 vCPUs (Intel Xeon)."]}}